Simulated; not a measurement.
{"formula": "Ga4Sb3As", "space_group": "I-42m", "property": "doping limits", "method": {"name": "r²SCAN+rVV10 supercells of the charged native defects, at one k-point, corrected for their size, and set against HSE06's band edges", "program": "VASP 6.6.1, with our DFT code for the band edges and the permittivity, and pydefect 0.10.1 for the correction", "known_error": "Where two crystals' limits differed by 0.75 eV or more, the one with the lower value had reached the higher measured carrier density in 26 of 26 p-type pairs, mostly against three oxides, and 36 of 47 n-type ones, and in wide gaps the limits can be too hopeful by 0.7 eV or more."}, "notes": ["A limit is the Fermi level at which the first of these native defects costs nothing, and says nothing of whether a dopant dissolves or is shallow.", "The remaining notes are on the crystal's structure and ground state.", "Without spin–orbit coupling, a narrow gap in r²SCAN+rVV10 of a compound of Sb, Te, Hg or Tl can be too wide as well as too narrow.", "With spin–orbit coupling a gap in r²SCAN+rVV10 is usually too narrow, so it needn't be nearer the real one than the gap without."], "caution": "Some of these results are doubtful; see the notes after them.", "structure": {"cell": {"a": 5.991, "c": 11.97}, "sites": [["Ga", "8i", 0.2371, 0.2371, 0.3794], ["Sb", "2a", 0, 0, 0], ["Sb", "4d", 0, 0.5, 0.25], ["As", "2b", 0, 0, 0.5]], "relaxed_in": "r²SCAN+rVV10", "starting_structure": "a calculated one from the Open Quantum Materials Database"}, "values": {"host_band_gap_eV": 0.87, "p_type_limit_above_valence_band_eV": -0.86, "n_type_limit_below_conduction_band_eV": -0.28, "growth_for_these_limits": "the best for each doping"}, "ground_state": {"method": "r²SCAN+rVV10", "program": "our DFT code", "energy_above_hull_meV_per_atom": 15, "magnetic_order": "none"}, "notes_on_the_results": {"notes": ["The limits are from vacancies of Ga, Sb and As; interstitial Ga, Sb and As; the antisites As on Ga, Sb on Ga, Ga on As and Ga on Sb. Net charges are in brackets, with any spin. With its electrons paired, each is taken at its usual charges, or, if it has none, at growing charges of both signs, up to one that is too great for it, and beyond 4 only as far as its ions' full charges lead. Unpaired electrons are tried where one of those states has a level for them. A listed state needn't be the defect's stable one anywhere in the gap, and at a high charge may include carriers that the host traps beside it. The supercell has 48 atoms, and its images lie 11.2 Å apart. There, at one mean-value k-point, away from Γ, VASP relaxed 89 defect structures with PBEsol, and then, with r²SCAN+rVV10, each defect's best at each charge that it held. A relaxation stops, often at its first step in the second functional, once it is predicted to gain under 4 meV more in the first or 8 meV in the second, and that gain is counted. One that runs out of steps may have up to 50 meV left. The size correction (after Kumagai and Oba) uses a static permittivity of 14.6, from our DFT code's perturbation theory with r²SCAN. That functional gives this crystal a direct gap of only 0.52 eV, so the permittivity is a rough one, from a coarse k-mesh that avoids the points of high symmetry.", "Aligned by the mean electrostatic potential, HSE06's valence-band top lies 0.14 eV below r²SCAN+rVV10's, and its conduction-band bottom 0.23 eV above r²SCAN+rVV10's, whose gap is 0.50 eV with the supercell's settings. These values leave out spin–orbit coupling, which narrows the ground state's gap by 0.19 eV. The chemical potentials are bounded by the crystal's competing phases, calculated in our DFT code with r²SCAN+rVV10 at 0 K. Any lower form of its own formula is ignored. These energies put the crystal 15 meV per atom above its competing phases of other formulas, which is within the functional's error, so it is taken as level with them, which narrows the chemical potentials' range or fixes them.", "p-type limit: −0.86 eV, counted from the valence-band top into the gap, and so inside the band. Only with the Fermi level there would Sb on Ga (2+) cost nothing. This is with chemical potentials, counted from the elements at 0 K, of 0.00 eV for Ga, −0.41 eV for Sb and −0.88 eV for As, in equilibrium with elemental Ga, solid GaAs from the Materials Project and solid GaSb from the Materials Project.", "In that growth, with the Fermi level at the valence-band top, the formation energies, in the order in which the donors would pin it, are 1.72 eV for Sb on Ga (2+), 3.08 eV for the Sb vacancy (3+), 2.29 eV for As on Ga (2+), 3.70 eV for interstitial Sb (3+), 1.37 eV for interstitial Ga (+), 4.29 eV for interstitial As (3+), 2.97 eV for the Sb vacancy (2+, spin 1/2), 3.59 eV for interstitial As (2+, spin 1/2), 3.69 eV for interstitial Sb (2+, spin 1/2), 2.01 eV for Sb on Ga (+, spin 1/2), 2.18 eV for the As vacancy (+), 2.33 eV for As on Ga (+, spin 1/2), 2.78 eV for the Sb vacancy (+), 2.95 eV for interstitial As (+) and 3.42 eV for interstitial Sb (+). Where a defect costs more at a greater charge, by these energies it never takes that charge with the Fermi level in the gap. Sb on Ga (2+) has 1 As at 2.66 Å and 3 Sb at 2.82 Å, where Ga had 1 As at 2.47 Å and 3 Sb at 2.63 to 2.65 Å.", "n-type limit: −0.28 eV, counted from the conduction-band bottom into the gap, and so inside the band. Only with the Fermi level there would the Ga vacancy (3−) and Ga on Sb (2−) cost nothing. By HSE06's edges that is too near the edge to tell whether n-type doping is hindered. This is with chemical potentials, counted from the elements at 0 K, of −0.33 eV for Ga, −0.09 eV for Sb and −0.56 eV for As, in equilibrium with solid GaAs from the Materials Project and solid GaSb from the Materials Project.", "In that growth, with the Fermi level at the conduction-band bottom, the formation energies, in the order in which the acceptors would pin it, are 0.83 eV for the Ga vacancy (3−), 0.55 eV for Ga on Sb (2−), 0.59 eV for Ga on As (2−), 1.02 eV for the Ga vacancy (2−, spin 1/2), 2.60 eV for the As vacancy (4−, spin 1/2), 2.84 eV for the Sb vacancy (4−, spin 1/2), 2.14 eV for the As vacancy (3−), 2.30 eV for the Sb vacancy (3−), 1.01 eV for Ga on As (−, spin 1/2), 2.22 eV for the Sb vacancy (2−, spin 1/2), 1.13 eV for Ga on Sb (−, spin 1/2), 2.34 eV for the As vacancy (2−, spin 1/2), 4.68 eV for interstitial As (3−), 6.33 eV for interstitial Sb (4−, spin 1/2), 5.14 eV for interstitial Sb (3−), 3.53 eV for interstitial As (2−, spin 1/2), 2.16 eV for the Sb vacancy (−), 2.27 eV for the As vacancy (−), 4.78 eV for interstitial Sb (2−, spin 1/2), 2.69 eV for interstitial As (−) and 3.14 eV for interstitial Sb (−). Where a defect costs more at a greater charge, by these energies it never takes that charge with the Fermi level in the gap. Around the Ga vacancy (3−), its nearest As (at first 2.47 Å away) moves about 0.2 Å inwards, and its 3 nearest Sb (at first 2.63 to 2.65 Å away) move about 0.35 Å inwards.", "The As vacancy (3+), the As vacancy (2+), interstitial Ga (3+) and interstitial Ga (2+) are left out, since each doesn't hold that charge here, and takes electrons from the valence band or from distant atoms. Whether a defect holds a charge was tested only in PBEsol or r²SCAN, so a state that is left out might be held with the Fermi level between r²SCAN's band edge and HSE06's. The p-type limit lies beyond r²SCAN's own band edge, so such a state could pin the Fermi level sooner. A hole or an electron in a wide orbital that is made of a band's own states is taken to move with that band's edge from r²SCAN to HSE06. The formation energies above include that change, which is 0.28 eV for the Sb vacancy (+), 0.14 eV for the Sb vacancy (2+, spin 1/2), 0.28 eV for interstitial As (3+), 0.14 eV for the As vacancy (2−, spin 1/2), 0.14 eV for the Ga vacancy (2−, spin 1/2), 0.23 eV for interstitial Sb (4−, spin 1/2), 0.14 eV for Ga on As (−, spin 1/2) and 0.14 eV for Ga on Sb (−, spin 1/2). Far inside a band, a charge state that wasn't calculated can form first. So may one that the defect doesn't hold at the band's edge. Such a limit can therefore be too hopeful, by up to about 1 eV."]}, "run_times": {"this_property": ["Our DFT code, r²SCAN single point, 2 runs (8 atoms): 8 s (75 k-points) and 8 s (200 k-points) on 4 vCPUs (Intel Xeon 6975P-C).", "Our DFT code, r²SCAN single point with band energies, 3 runs (8 atoms): from 7 s (147 k-points, bands at 3 k-points) to 19 s (147 k-points, bands at 70 k-points) on 4 vCPUs, summing to 34 s.", "Our DFT code, HSE06 single point with band energies (8 atoms, 75 k-points, bands at 1 k-point): 43 s on 16 vCPUs (AMD EPYC).", "Our DFT code, r²SCAN DFPT permittivity and Born charges with their ground state (8 atoms, 75 k-points): 12 min on 4 vCPUs (AMD EPYC).", "Our DFT code, r²SCAN DFPT Γ-point phonons with their ground state (8 atoms, 75 k-points): 5.8 min on 16 vCPUs (AMD EPYC).", "pydefect, finite-size charge corrections, 130 runs: 2 to 3 s each on 4 vCPUs, summing to 4.5 min.", "Its runs, timed or not, include those on the perfect crystal, and any on an element, but not those behind its hull of competing phases."]}}